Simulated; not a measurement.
{"formula": "Ba2CaCoFe2F14", "space_group": "C2/c", "property": "effective masses", "method": {"name": "r²SCAN+U without spin–orbit coupling or phonons, as the bare bands' conductivity masses, averaged over each edge's carriers at 300 K", "program": "The DFT code and BoltzTraP2 26.3.1"}, "notes": ["A carrier's mass is the harmonic mean over directions.", "The distance to the next band is the least at one k-point, among the states within 0.1 eV of the edge.", "A density-of-states mass is that of one band with both spins which would hold as many carriers.", "The moments are held in their order, which a real crystal may have lost at 300 K. Another order, even of nearly the same energy, can halve or double a heavy mass.", "Values are capped at 50 mₑ. A heavier mass is only rough, and the interpolation's noise can make it far too light.", "These masses can depend strongly on the U, and with the same U two codes differed by a quarter in one of our tests. Real carriers in such a crystal may hop as small polarons, which are left out.", "The remaining notes are on the crystal's structure and ground state.", "In our tests on five chlorides and bromides, the gap in r²SCAN with a U was up to 1.5 eV too narrow. We have tested no fluoride, whose gap may be several eV too narrow.", "r²SCAN+U can choose the wrong magnetic order, or give one to a crystal that really has none."], "caution": "Some of these results are doubtful; see the notes after them.", "structure": {"cell": {"a": 13.73, "b": 5.35, "c": 14.85, "beta": 91.01}, "sites": [["Ba", "8f", 0.1926, 0.4513, 0.1197], ["Ca", "4e", 0, 0.9415, 0.25], ["Co", "4a", 0, 0, 0], ["Fe", "8f", 0.1172, 0.4926, 0.3764], ["F", "8f", 0.0119, 0.4102, 0.6577], ["F", "8f", 0.0551, 0.0891, 0.1199], ["F", "8f", 0.0836, 0.3141, 0.4848], ["F", "8f", 0.1238, 0.2001, 0.9524], ["F", "8f", 0.1267, 0.2144, 0.2957], ["F", "8f", 0.1609, 0.2883, 0.778], ["F", "8f", 0.2497, 0.0528, 0.586]], "relaxed_in": "r²SCAN+U (U = 2.3 eV on Co and 2.5 eV on Fe)", "starting_structure": "a calculated one from the Materials Project"}, "values": {"electron_mass_mₑ": "over 50", "electron_masses_by_direction_mₑ": {"along b": "over 50", "at 3° from the normal to the bc plane": "over 50", "at 3° from c": "over 50"}, "electron_density_of_states_mass_mₑ": 27, "effective_density_of_conduction_states_at_300_K_per_cm3": 3.6e+21, "conduction_bottom_at": "Γ", "distance_to_the_next_conduction_band_of_its_spin_eV": 0.0, "distance_to_the_conduction_bottom_of_the_other_spin_eV": 1.82, "hole_mass_mₑ": "over 50", "hole_masses_by_direction_mₑ": {"along a": "over 50", "along c": "over 50", "along b": "over 50"}, "hole_density_of_states_mass_mₑ": 23, "effective_density_of_valence_states_at_300_K_per_cm3": 2.7e+21, "valence_top_at": "Γ", "distance_to_the_next_valence_band_of_its_spin_eV": 0.0, "distance_to_the_valence_top_of_the_other_spin_eV": 0.78}, "ground_state": {"method": "r²SCAN+U", "program": "dft", "energy_above_hull_meV_per_atom": 0, "magnetic_order": "ferrimagnetic", "kind_of_order_is_decided_in_this_method": false}, "notes_on_the_results": {"notes": ["Electrons, whose edge lies at Γ: 220 mₑ along b, 1100 at 3° from the normal to the bc plane and 3800 at 3° from c, with a harmonic mean of 520. Their density-of-states mass, that of one band with both spins which would hold as many carriers as all their valleys do, is 27.4 mₑ. Two bands of one spin meet at the edge, to within 5 meV. The other spin's edge lies about 1.82 eV higher.", "Holes, whose edge lies at Γ: 420 mₑ along a, 1600 along c and 1800 along b, with a harmonic mean of 840. Their density-of-states mass, that of one band with both spins which would hold as many carriers as all their valleys do, is 22.5 mₑ. At the edge's own wavevector, the next band of its spin lies 0.01 eV lower. Among the states within 0.1 eV of the edge, that vertical distance falls to zero. The other spin's edge lies about 0.78 eV lower.", "The remaining notes are on the crystal's structure and ground state.", "The magnetic order is undecided, since the lowest states are too close to rank with confidence."], "on_the_method": {"known_error": "We have no test on magnets or on bands as narrow as its electrons' and holes', whose masses depend strongly on the functional and the U, and whose real carriers often hop as small polarons."}}, "run_times": {"this_property": ["r²SCAN+U single point with band energies, 6 runs (40 atoms, 80 k-points, spin-polarised): from 58 s (bands at 34 k-points) to 2.9 min (bands at 160 k-points) on 16 vCPUs, summing to 13 min.", "BoltzTraP2, band interpolation and Boltzmann transport (40 atoms, 16 bands, 34 irreducible k-points): 6 s on 4 vCPUs (AMD EPYC).", "Together these used 3.4 vCPU-hours."]}}